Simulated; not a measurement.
{"step": "PF3* → PF2* + F*", "face": "CoAl(110)", "about": "Part of a network of reactions for the thermal atomic layer deposition of CoAl on itself. The slab was cut from the crystal at rev-vdW-DF2's lattice (a = 2.839 Å), and is 6.2 Å thick, with its lowest 50% of atoms held and Al and Co outermost. It's the face that NiAl and RhAl have lowest in rev-vdW-DF2, and its surface energy is 5% above that of CoAl's own lowest, (210), at the middle of the film's range of chemical potentials. In rev-vdW-DF2's tests of this slab with Cl, CO and an adatom, a finer k-mesh than the energies' moved an energy of adsorption by up to 0.02 eV (0.8%), a wider cell (where the site was the same) by 0.006 eV (0.3%), and more held layers by 0.04 eV (1.9%), where the percentages are of those energies' mean size. The clean slab has no moment in rev-vdW-DF2, but r²SCAN+rVV10 has a magnetic state that is 41 meV an atom lower, which isn't used.", "method": "Plane-wave PAW DFT in our DFT code. rev-vdW-DF2 made the structures and vibrations, from starts that learned potentials proposed, and r²SCAN+rVV10, optB88-vdW and RPBE are single points on those structures. optB88-vdW is close kin to rev-vdW-DF2, so their agreement shows little, and RPBE has no dispersion, so it binds large fragments too weakly. A star marks what is adsorbed. Each fragment is alone in its cell on a clean face, where a film that grows is crowded and rough. Energies are electronic, with no zero-point energy unless they say so. The slab is Al32Co32, with its lowest 32 atoms held, in a cell of 0.91 nm² by 22.5 Å, with a dipole correction. Its k-mesh is 2×2 shifted for structures and 3×3 shifted for energies, which are extrapolated from a Gaussian smearing of 0.2 eV. Each energy had a search for lower electronic states. rev-vdW-DF2's also tested for a magnet, and the other methods have spin only where it found one. Wavenumbers are with the slab held still, so by the reduced mass the stretch of a bond to one of its atoms is too low, by up to about half where that atom is much the lighter. Reactants and products are each at their lowest found, and apart, from runs that aren't among those timed here. Free molecules and solids were relaxed in rev-vdW-DF2 too, in cells and meshes of their own, and each method has one cutoff for them and the slab. Atoms count as bonded within 1.22 times the sum of their covalent radii plus 0.1 Å, and hollows of different stacking aren't told apart.", "search": "The learned potential PET-MAD began 18 scans and 40 guesses with the bonds half made, and refined the lowest, which it also tried at 24 other places. Another learned potential climbed from 32 copies of the lowest tops. DFT tried 4 of the lowest paths, and a lower one may exist. Moves between sites and conformers are taken to be faster than the step. One calculator jumped between all these structures, which is the likely cause of any warning on its trajectory's energy.", "known_errors": ["Against 15 barriers of small molecules on Ru, Rh, Ir and NiAl, derived from measurements (three are those of functionals that match molecular beams, one of them RPBE), the mean absolute error was 0.41 eV (46% of the mean size) in rev-vdW-DF2, 0.50 (55%) in r²SCAN+rVV10, 0.35 (39%) in optB88-vdW and 0.16 (18%) in RPBE. On average rev-vdW-DF2 put the 7 from the gas 0.56 eV (77%) too low, the 5 splittings on the surface 0.29 eV (31%) too low and the 3 recombinations 0.28 eV (22%) too high. In rev-vdW-DF2, 29 differences between them of over 0.2 eV (0.87 on average) were 58% off, and 86% had the right sign. So rev-vdW-DF2 missed our pass mark (0.2 eV and 25%, with differences under 50% off and 85% right in sign). RPBE met it. Trends between faces are barely tested. No measured case had a halogen, a precursor or a large ligand, or was on Mo or a silicide.", "A random 162 steps were searched again on PET-MAD alone, about three times as hard and from another seed. In rev-vdW-DF2 its top was over 0.1 eV lower (about 14% of a typical barrier) in 24, and that much higher in 11. Only 10 of the lower ones were converged saddles that lead to the products, and those were at most 0.5 eV lower.", "As a test of the program alone, VASP made r²SCAN+rVV10 single points on the same structures for 1099 steps of smaller fragments without spin. Its barriers differed from our DFT code's by a mean 0.004 eV (0.6% of their mean size), and by at most 0.03."], "outcome": "The top is a saddle that was converged on DFT's forces, with a negative curvature along its mode. DFT relaxations from its two sides gave the structures before and after it. Those could stop at 0.05 eV/Å, so either may be a shelf and no true minimum.", "top_above_the_reactants_eV": {"rev-vdW-DF2": 0.81, "r²SCAN+rVV10": 1.0, "optB88-vdW": 0.75, "RPBE": 0.89, "range": "0.25 eV, 29% of their mean size (0.25 eV without RPBE)"}, "top_above_the_free_molecule_eV": {"rev-vdW-DF2": -1.13, "r²SCAN+rVV10": -1.37, "optB88-vdW": -1.15, "RPBE": -0.45, "range": "0.92 eV, 90% of their mean size (0.24 eV without RPBE)", "signs": "agree"}, "reaction_energy_eV": {"rev-vdW-DF2": -0.43, "r²SCAN+rVV10": -0.46, "optB88-vdW": -0.43, "RPBE": -0.26, "range": "0.20 eV, 51% of their mean size (0.03 eV without RPBE)", "signs": "agree"}, "rates": {"about": "By transition-state theory, at kT/h over the highest in free energy of the top and the two sides, with no tunnelling, diffusion or count of equivalent paths. Where two fragments meet, a constant is per site, and is to be multiplied by both coverages. The adsorbate's atoms vibrate harmonically on a rigid slab, with imaginary modes and those under 50 cm⁻¹ raised to that, which understates the entropy of what is loosely bound.", "°C": [200, 300, 400], "forward": {"rev-vdW-DF2_zero_point_change_to_the_top_eV": -0.05, "rev-vdW-DF2_prefactor_over_the_top_at_300_°C_per_s": "9.2e+12", "log10_rate_constant_per_s": {"rev-vdW-DF2": [4.8, 6.3, 7.4], "r²SCAN+rVV10": [2.8, 4.6, 5.9], "optB88-vdW": [5.5, 6.8, 7.8], "RPBE": [4.0, 5.6, 6.7], "range": [2.7, 2.2, 1.9], "range_without_RPBE": [2.7, 2.2, 1.9]}}, "backward": {"rev-vdW-DF2_zero_point_change_to_the_top_eV": -0.01, "rev-vdW-DF2_prefactor_over_the_top_at_300_°C_per_s": "1.2e+13", "log10_rate_constant_per_s": {"rev-vdW-DF2": [0.0, 2.3, 4.0], "r²SCAN+rVV10": [-2.4, 0.3, 2.2], "optB88-vdW": [0.6, 2.8, 4.3], "RPBE": [1.0, 3.1, 4.6], "range": [3.4, 2.8, 2.4], "range_without_RPBE": [3.0, 2.5, 2.1]}}, "from_the_gas": {"about": "Of an ideal gas that is trapped at every collision, and then either leaves or takes this step, on 15 sites a nm².", "collisions_per_site_and_s_at_10_Pa": [8600.0, 7800.0, 7200.0], "log10_chance_per_collision": {"rev-vdW-DF2": [0.0, 0.0, 0.0], "r²SCAN+rVV10": [0.0, 0.0, 0.0], "optB88-vdW": [0.0, 0.0, 0.0], "RPBE": [-0.1, -0.3, -0.5], "range": [0.1, 0.3, 0.5], "range_without_RPBE": [0.0, 0.0, 0.0]}}}, "in_rev-vdW-DF2": {"apart": {"PF3*": "P to 1 Co", "F*": "F to 1 Al and 1 Co", "PF2*": "P to 2 Al and 2 Co"}, "along_the_path": {"before": {"eV_against_the_top_on_the_structures_mesh": -0.8, "parting_P2–F4_Å": 1.59, "bonded": "P to 1 Co"}, "top": {"eV_against_the_top_on_the_structures_mesh": 0.0, "parting_P2–F4_Å": 2.54, "bonded": "P to 1 Co; F to 1 Al"}, "after": {"eV_against_the_top_on_the_structures_mesh": -1.23, "parting_P2–F4_Å": 4.29, "bonded": "P to 2 Al and 2 Co; F to 1 Al and 1 Co"}}, "at_the_top": {"bonds_to_the_slab_Å": {"P2–Co(s)": [1.96], "F4–Al(s)": [1.75]}, "own_bonds_Å": {"F1–P2": 1.58, "P2–F3": 1.58}, "bader_charge_e": -0.87, "bader_charges_e": {"F1": -0.79, "P2": 1.57, "F3": -0.78, "F4": -0.87}, "work_function_eV": {"clean": 5.0, "with_it": 5.32}, "d_band_centre_of_the_bonded_atoms_when_clean_eV": -0.72, "largest_move_of_a_slab_atom_Å": 0.37, "wavenumbers_cm-1": "100i 51 71 87 113 180 203 252 437 491 799 846", "structure_Å": "F1 0.00 0.00 2.79; P2 -1.22 -0.24 1.80; F3 -2.30 -0.32 2.96; F4 -0.64 -2.70 2.10; Co(s) -1.38 -0.48 -0.14; Al(s) -0.53 -2.83 0.36"}}, "notes": ["No barrier was sought between the gas and its adsorbed state."], "run_times": ["a search for a fragment's poses with the learned potential PET-MAD (68 atoms): 499 s on 16 vCPUs (AMD EPYC).", "a search for a step's saddles with the learned potential PET-MAD (68 atoms): 1,112 s on 16 vCPUs (AMD EPYC).", "rev-vdW-DF2 search for a saddle and its ends in our DFT code, with the learned potential PET-MAD choosing the steps, 2 runs (68 atoms): 281 to 624 s each on 16 vCPUs (AMD EPYC).", "rev-vdW-DF2 relaxation of a slab in our DFT code (64 atoms): 17 s on 16 vCPUs (AMD EPYC).", "rev-vdW-DF2 single point on a slab in our DFT code, with a search for lower electronic states, 3 runs (64 to 68 atoms): 11 to 991 s each on 16 vCPUs (AMD EPYC, Intel Xeon).", "r²SCAN+rVV10 single point on a slab in our DFT code, with a search for lower electronic states, 2 runs (64 to 68 atoms): 62 to 136 s each on 16 vCPUs (AMD EPYC, Intel Xeon).", "optB88-vdW single point on a slab in our DFT code, with a search for lower electronic states, 2 runs (64 to 68 atoms): 23 to 59 s each on 16 vCPUs (AMD EPYC, Intel Xeon).", "RPBE single point on a slab in our DFT code, with a search for lower electronic states, 2 runs (64 to 68 atoms): 15 to 23 s each on 16 vCPUs (AMD EPYC).", "searches for saddles and their ends with a learned potential, and not DFT (68 atoms): 22 s on one shared H100.", "rev-vdW-DF2 force constants of an adsorbate by finite differences in our DFT code (68 atoms): 178 s on 16 vCPUs (AMD EPYC)."]}